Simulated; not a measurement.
{"formula": "Mg14BiSb", "space_group": "P-6m2", "property": "Mössbauer parameters", "of": {"nucleus": "121Sb"}, "method": {"name": "r²SCAN", "program": "dft", "known_error": "In our tests its isomer shifts missed 16 measured ones by 0.5 mm/s on average, and its quadrupole couplings missed 83 measured ones of various elements, three of them Sb's, by 10% in the median."}, "notes": ["The parameters are for atoms at rest. Velocities are for the γ ray of 37.13 keV. The coupling is eQVzz, for the ground level's tabulated quadrupole moment Q of −543 mb (Stone, IAEA, INDC(NDS)-0833, 2021).", "The isomer shift is against InSb, from the density at the nucleus by a straight line that is fitted to the measured shifts of 16 sites. In our tests that line put InSb itself at +0.47 mm/s, and not at zero. How well it ranks similar crystals hasn't been tested.", "Spin–orbit coupling is left out, which can move the gradients at and beside Bi and Sb. In our tests it moved some heavy elements' by next to nothing, and Bi's in Bi₂Se₃ by over half."], "caution": "Some of these results are doubtful; see the notes after them.", "values": {"sites": {"Sb": {"isomer_shift_mm_per_s": -0.95, "quadrupole_coupling_mm_per_s": -2.29, "Vzz_1e21_V_per_m2": 5.23, "asymmetry": 0, "Vzz_axis": "along c"}}}, "structure": {"cell": {"a": 6.379, "c": 10.431}, "sites": [["Mg", "2g", 0, 0, 0.2497], ["Mg", "3j", 0.8335, 0.1665, 0], ["Mg", "3k", 0.8347, 0.1653, 0.5], ["Mg", "6n", 0.5039, 0.4961, 0.2531], ["Bi", "1c", "1/3", "2/3", 0], ["Sb", "1d", "1/3", "2/3", 0.5]], "relaxed_in": "r²SCAN", "starting_structure": "a calculated one from the Alexandria database"}, "ground_state": {"method": "r²SCAN", "program": "dft", "energy_above_hull_meV_per_atom": 80, "magnetic_order": "none"}, "notes_on_the_results": {"notes": ["At Sb, a coarser mesh of k-points changes the quadrupole coupling by 0.52 mm/s.", "By Löwdin's projections, Sb's valence shell holds 1.92 s and 4.69 p electrons, of which the p orbital along the axis of Vzz holds 1.52 electrons, and the two across it 1.59 each on average. These counts move charge from anions to cations, so they compare only between sites with like neighbours, and to about 0.03 electron. In our tests an imbalance of under 0.2 electron followed the gradient poorly. In a few test crystals an s electron was worth about −19 mm/s of shift, and a p electron +1.", "The remaining notes are on the crystal's structure and ground state.", "Learned potentials relaxed some other structures of this formula and put them higher, and DFT didn't calculate them, so one may still be lower."]}, "run_times": {"this_property": ["r²SCAN single point with electric field gradients (16 atoms, 600 k-points): 19 s on 16 vCPUs (Intel Xeon).", "r²SCAN single point with electric field gradients (16 atoms, 320 k-points): 28 s on 4 vCPUs (AMD EPYC).", "r²SCAN single point (16 atoms, 847 k-points): 18 s on 16 vCPUs (AMD EPYC).", "Together these used 12 vCPU-minutes."]}}